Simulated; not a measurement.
{"formula": "MgZnSe2", "space_group": "P-4m2", "property": "a dopant's or impurity's charge states, levels and formation energy", "of": {"defect": "Er on Mg's site"}, "series": ["Guests on Mg's site in MgZnSe2 (P-4m2)", "Er on Mg's site in different crystals"], "results": {"r²SCAN+rVV10": {"method": {"name": "r²SCAN+rVV10 supercell at one k-point, searched from several starting structures in PBEsol, corrected for its size, and set against HSE06's band edges, with the energies of the states that are stable or nearly so from a larger supercell of 96 atoms, with the 4f electrons of Er held in the core, as many as Er³⁺ has", "program": "VASP 6.6.1 for the supercells and the alignment of the band edges, and our DFT code for the host's permittivities, gap in HSE06 and competing phases, with our own scripts for the search, the relaxations and the size correction", "known_error": "As it's run here, 16 levels of single donors were 0.12 eV from measured ones on average, or 39% of their mean depth. It gave no value for 4 more, which may be the harder ones. The tests of the method as it's run here weren't blind: the calculation, and our rules for which values count, were refined after results on those cases had been seen, though nothing was fitted to them. With earlier builds and no larger supercell, a blind test missed our pass mark on 20 donors, whose depths were 0.15 eV from measured ones on average (75% of the mean depth). Any level at which the 4f shell of Er gains or loses an electron is missing, and so is any charge that needs one. Formation energies were checked only for 8 interstitial 3d metals in Si, and were 0.43 eV (16%) from measured ones on average, and mostly too low.", "formation_energies": "They are VASP's, all raised by 0.03 eV, which is our DFT code's difference from it on single points at a charge of +1, each with its own elements. That is because VASP's PAW files here are lighter."}, "values": {"host_band_gap_in_HSE06_eV": 2.94, "stable_charges": [1, 0], "transition_levels": [{"charges": "+1/0", "rests_on": "a hydrogen-like model with r²SCAN's band mass", "above_valence_band_eV": 2.9, "below_conduction_band_eV": 0.04, "kind": "shallow donor"}], "formation_energy_with_fermi_level_at_valence_band_top_eV": {"+1": -2.33, "0": 0.57, "-1": 3.78}, "formation_energy_with_fermi_level_in_mid_gap_eV": -0.86, "growth_for_these_energies": {"chemical_potentials_from_elements_at_0_K_eV": {"Er": 0.0, "Mg": 0.0}}}, "bader_charges": {"method": "Bader's partition of r²SCAN+rVV10's density in our DFT code, on VASP's structures and spins, in units of e. They are usually much smaller than formal charges.", "by_the_cell's_charge": {"+1": {"guest": 1.87, "atom_that_it_replaces": 1.65, "nearest_neighbours": [{"element": "Se", "count": 4, "mean_charge": -1.17, "in_the_perfect_crystal": -1.25}]}}}, "second_code": {"method": "Our DFT code repeated the stable states in r²SCAN+rVV10 as single points on VASP's structures and spins, with its own PAW files and its own energies of the elements. It then searched each for a lower electronic state, with the spin free and the atoms held. The structures, the band edges, any change in a larger supercell and any hydrogen-like estimate are taken from the first calculation, so those aren't checked.", "formation_energy_from_the_elements_in_mid_gap": {"VASP_eV": -0.9, "dft_eV": -0.86, "difference_as_percent": 3.9}, "search_by_charge": {"+1": "It found no state more than 0.05 eV lower."}}}, "HSE06": {"method": {"name": "HSE06 supercell at one k-point, with the atoms relaxed from where r²SCAN+rVV10 left them after a search in PBEsol, and corrected for its size, with r²SCAN+rVV10's changes of energy in a larger supercell of 96 atoms, with the 4f electrons of Er held in the core, as many as Er³⁺ has", "program": "Our DFT code, after the semilocal runs in VASP 6.6.1, with our own scripts for the search, the relaxations and the size correction", "known_error": "As it's run here, 19 levels of single donors were 0.10 eV from measured ones on average, or 32% of their mean depth. It gave no value for 1 more, which may be the harder ones. The tests of the method as it's run here weren't blind: the calculation, and our rules for which values count, were refined after results on those cases had been seen, though nothing was fitted to them. With an earlier build of VASP, no larger supercell and the atoms held, a blind test missed our pass mark on 20 donors, whose depths were 0.13 eV from measured ones on average (59% of the mean depth). Any level at which the 4f shell of Er gains or loses an electron is missing, and so is any charge that needs one."}, "values": {"host_band_gap_eV": 2.94, "stable_charges": [1, 0], "transition_levels": [{"charges": "+1/0", "rests_on": "a hydrogen-like model with r²SCAN's band mass", "above_valence_band_eV": 2.9, "below_conduction_band_eV": 0.04, "kind": "shallow donor"}]}}, "DD-RSH-CAM": {"method": {"name": "DD-RSH-CAM supercell at one k-point, with the atoms relaxed from where r²SCAN+rVV10 left them after a search in PBEsol, and corrected for its size, with r²SCAN+rVV10's changes of energy in a larger supercell of 96 atoms, with the 4f electrons of Er held in the core, as many as Er³⁺ has", "program": "Our DFT code, after the semilocal runs in VASP 6.6.1, with our own scripts for the search, the relaxations and the size correction", "known_error": "As it's run here, 20 levels of single donors were 0.15 eV from measured ones on average, or 50% of their mean depth, and mostly too deep. The tests of the method as it's run here weren't blind: the calculation, and our rules for which values count, were refined after results on those cases had been seen, though nothing was fitted to them. With an earlier build of VASP, no larger supercell and the atoms held, a blind test missed our pass mark on 17 donors, whose depths were 0.19 eV from measured ones on average (79% of the mean depth). Any level at which the 4f shell of Er gains or loses an electron is missing, and so is any charge that needs one."}, "values": {"host_band_gap_eV": 3.75, "stable_charges": [1, -1], "further_charges_may_be_stable": true, "transition_levels": [{"charges": "+1/-1", "above_valence_band_eV": 3.7, "below_conduction_band_eV": 0.05}]}}}, "agreement": "The functionals r²SCAN+rVV10, HSE06 and DD-RSH-CAM agree that this defect can turn positive (a donor level), but not on whether it can also turn negative (an acceptor level): in r²SCAN+rVV10 and HSE06 it is stable at a charge of +1 and 0; in DD-RSH-CAM at +1 and −1. A level counts here however deep it is, and needn't dope the crystal. Further charges may be stable in DD-RSH-CAM. The one level that can be compared is (+1/0): r²SCAN+rVV10 and HSE06 make it shallow by the same hydrogen-like model, and differ by under 1% of the gap. These results aren't independent: the hybrids start from r²SCAN+rVV10's structures and spins, or from each other's, and try no other charge, and r²SCAN+rVV10 takes HSE06's band edges.", "formation_energy_from_the_elements_in_mid_gap": {"about": "The guest comes from its element at 0 K, and any atom that it replaces returns to its own, so no compound limits their chemical potentials. The Fermi level is in the middle of HSE06's gap, and each method has its own lowest charge there. The elements have r²SCAN's structures and magnetic orders in each method, but for weak moments and moves worth under 0.05 eV, and any change that r²SCAN found in a larger supercell is added in each. Unless it's noted otherwise, the r²SCAN and rev-vdW-DF2 values are VASP's, shifted by our DFT code's difference from it on single points in r²SCAN. The HSE06 value comes from the same code and supercells as its levels, with no dispersion forces. The rev-vdW-DF2 value comes from single points in VASP on r²SCAN's structures and spins, at each charge within 0.5 eV of the lowest in r²SCAN. HSE06's and rev-vdW-DF2's formation energies haven't been checked against measurements. The 4f electrons of Er are held in the core, in the metal too, which may move all these values alike by some tenths of an eV.", "r²SCAN+rVV10": {"program": "VASP, shifted towards our DFT code", "charge": 1, "energy_eV": -0.86}, "HSE06": {"program": "our DFT code", "charge": 1, "energy_eV": -0.89, "by_charge_with_fermi_level_at_valence_band_top_eV": {"+1": -2.36}}, "rev-vdW-DF2": {"program": "VASP, shifted towards our DFT code", "charge": 1, "energy_eV": -0.56}, "agreement": {"on_the_sign": "they agree", "spread_eV": 0.33, "spread_as_percent_of_the_mean_size": 43}}, "explaining_quantities": {"about": "These are for the first supercell, and the charges that came out stable, except those whose energy is only an estimate. Each functional relaxes from the last one's structure, and stops once it's predicted to gain under 8 meV more (16 in r²SCAN, after its first step), so distances may be a few hundredths of an Å off its own minimum, or still the last one's. One k-point can split bonds that should be equal, by as much as 6% for a soft centre in a narrow gap, and so a splitting of that size doesn't show a real distortion. A guest's move off its site may be false too. Orbitals are Kohn–Sham ones at the supercell's one k-point, which misses the band edges, and count from that functional's own valence-band top with no correction for the cell's charge, so they aren't transition levels. The nearest atoms needn't all be bonded.", "host_band_edges_on_r²SCAN+rVV10's_structure_with_the_mean_potentials_aligned": {"r²SCAN+rVV10": {"valence_band_top_eV": 0.0, "conduction_band_bottom_eV": 2.42}, "HSE06": {"valence_band_top_eV": -0.35, "conduction_band_bottom_eV": 2.6}}, "host_static_permittivity_in_r²SCAN_principal_values": [7.8, 8.1, 8.1], "r²SCAN+rVV10": {"moments_and_shares": "within VASP's atomic spheres", "nearest_atoms_of_the_replaced_atom_Å": {"Se": [2.55, 2.55, 2.55, 2.55]}, "by_charge": {"+1": {"nearest_atoms_Å": {"Se": [2.69, 2.69, 2.69, 2.7]}, "guest_off_its_site_Å": 0.02, "largest_move_of_a_host_atom_Å": 0.16, "the_cell's_moment_μB": 0, "highest_filled_orbital": {"eV": -0.29, "percent_on_the_guest": 1}, "lowest_empty_orbital": {"eV": 3.21, "percent_on_the_guest": 16}}}}, "HSE06": {"moments_and_shares": "Hirshfeld's and Voronoi's, in our DFT code", "nearest_atoms_of_the_replaced_atom_Å": {"Se": [2.54, 2.54, 2.54, 2.54]}, "by_charge": {"+1": {"nearest_atoms_Å": {"Se": [2.66, 2.67, 2.67, 2.67]}, "guest_off_its_site_Å": 0.01, "largest_move_of_a_host_atom_Å": 0.13, "the_cell's_moment_μB": 0, "highest_filled_orbital": {"eV": -0.31, "percent_on_the_guest": 0}, "lowest_empty_orbital": {"eV": 3.79, "percent_on_the_guest": 8}}}}, "DD-RSH-CAM": {"moments_and_shares": "Hirshfeld's and Voronoi's, in our DFT code", "nearest_atoms_of_the_replaced_atom_Å": {"Se": [2.54, 2.54, 2.54, 2.54]}, "by_charge": {"+1": {"no_atom_moved_in_this_functional": true, "nearest_atoms_Å": {"Se": [2.68, 2.68, 2.68, 2.69]}, "guest_off_its_site_Å": 0.02, "largest_move_of_a_host_atom_Å": 0.16, "the_cell's_moment_μB": 0, "highest_filled_orbital": {"eV": -0.32, "percent_on_the_guest": 0}, "lowest_empty_orbital": {"eV": 4.59, "percent_on_the_guest": 11}}, "-1": {"nearest_atoms_Å": {"Se": [2.69, 2.7, 2.72, 2.81], "Zn": [2.88]}, "guest_off_its_site_Å": 0.35, "largest_move_of_a_host_atom_Å": 1.34, "the_cell's_moment_μB": 0, "highest_filled_orbital": {"eV": 2.25, "percent_on_the_guest": 13}, "lowest_empty_orbital": {"eV": 4.68, "percent_on_the_guest": 8}}}}}, "structure": {"host": {"relaxed_in": "r²SCAN+rVV10", "relaxed_by": "our DFT code", "cell": {"a": 4.081, "c": 5.816}, "sites": [["Mg", "1a", 0, 0, 0], ["Zn", "1c", 0.5, 0.5, 0.5], ["Se", "2g", 0, 0.5, 0.2628]], "starting_structure": "an ordered model of a disordered alloy, made by putting other elements into a structure from the Materials Project or the Crystallography Open Database and relaxing it with the learned potential PET-OMat"}, "defect_in_r²SCAN+rVV10": {"supercell_vectors_Å": [[-4.081, -8.161, -5.816], [4.081, -8.161, 5.816], [-8.161, 4.081, 5.816]], "the_16_nearest_atoms_from_the_guest_by_charge_Å": {"+1": [["Se", -0.01, 2.16, 1.61], ["Se", -0.01, -2.16, 1.61], ["Se", 2.15, 0.0, -1.63], ["Se", -2.16, 0.0, -1.62], ["Mg", 4.13, 0.01, 0.02], ["Mg", 0.0, -4.13, -0.03], ["Mg", -0.01, 4.14, -0.03], ["Mg", -4.16, -0.01, -0.01], ["Zn", 2.1, -2.05, 2.95], ["Zn", 2.1, 2.06, 2.95], ["Zn", -2.11, 2.06, 2.95], ["Zn", 2.04, -2.1, -2.98], ["Zn", -2.12, -2.06, 2.96], ["Zn", 2.05, 2.11, -2.98], ["Zn", -2.07, -2.1, -2.98], ["Zn", -2.07, 2.1, -2.98]]}}}, "notes": {"on all the methods": ["Charges from +1 to −3 were calculated, in a supercell of 48 atoms whose images lie 10.8 Å apart. There, at one mean-value k-point, away from Γ, VASP relaxed 39 defect structures with PBEsol, and then, with r²SCAN+rVV10, the best at each charge that the defect held. A relaxation stops, often at its first step in the second functional, once it is predicted to gain under 4 meV more in the first or 8 meV in the second (16 after its first step), and that gain is counted. One that runs out of steps may have up to 50 meV left. The size correction (after Kumagai and Oba) uses a static permittivity of 7.8 to 8.1 by axis. Of the structures in PBEsol, 16 began from random distortions, at charges of +1 and −1. Where PBEsol left other forms near the best there, the lowest few were relaxed in r²SCAN+rVV10 too. Last, five in PBEsol began from the best structure of a nearby charge, which led to a lower state at a charge of 0. That stage, with its finds carried to nearby charges, lowered the first supercell's own state by 0.28 eV at 0.", "The 4f electrons of Er are held in the core, so any band edge, level or trapping that they would bring is left out.", "Only the nearest neighbours are listed, so longer bonds may be left out.", "Every value leaves out spin–orbit coupling, which in r²SCAN+rVV10 narrows the host's gap by 0.12 eV (5%).", "The host was relaxed with its symmetry kept. On a coarser k-mesh that both codes took, VASP's gap with the supercell's PAW files differs from our DFT code's in HSE06 by −0.015 eV (−0.5%), and in DD-RSH-CAM by −0.023 eV (−0.6%).", "DD-RSH-CAM's share of exact exchange comes from the electronic permittivity in r²SCAN, and wasn't made self-consistent. Fitted to the screening in the random-phase approximation on r²SCAN's bands, its inverse range is 1.19 Å⁻¹.", "The search can still miss a lower structure. In 91 settled defects of a random sample, twelve further random starting structures at each charge that they held lowered the least energy at some Fermi level by over 0.1 eV in 11, in r²SCAN's first supercell. The median of those falls was 0.4 eV (17% of the gap), and the largest 1.9 eV. Counting unstable charges too, 27 of 424 states fell by over 0.1 eV. This record's values include no such further random structures.", "At a charge of 0, the search's last stage replaced its earlier state, for a gain of under 0.5 eV. That earlier state could still be the lower in a larger supercell or a hybrid.", "To scale any error here, 0.1 eV is 3.4% of this crystal's gap in HSE06. The tests and other runs of ours that the methods' notes cite mostly used earlier builds of the programs."], "on r²SCAN+rVV10": ["Aligned by the mean electrostatic potential, HSE06's valence-band top lies 0.35 eV below r²SCAN+rVV10's, and its conduction-band bottom 0.18 eV above r²SCAN+rVV10's, whose gap is 2.42 eV with the supercell's settings. Unless it is said below, a deep level stays put while those edges move, so its depth changes by that edge's shift.", "With r²SCAN+rVV10, VASP also relaxed the states that are stable or nearly so in a larger supercell, of 96 atoms whose images lie 14.2 Å apart, and corrected them likewise. That changed their energies by +0.01 eV at +1 and +0.12 eV at −1. The results include those changes, while the structures are the first cell's. Any other charge takes the change of the nearest one that was repeated. Counting from the valence-band top, the first cell alone gave (+1/0) shallow, about 0.038 eV from the conduction-band bottom by a hydrogen-like model.", "The level (+1/0) is shallow: no deeper state of its electron was found by a search that began in PBEsol, and a hydrogen-like model with a calculated band mass of 0.18 free-electron masses binds it by roughly 0.038 eV. No negative state was found to be stable in the gap (though the crossing (+1/−1) lies only 0.11 eV inside the conduction band).", "At a charge of +1, it has 4 Se at 2.69 Å, where Mg had 4 Se at 2.55 Å.", "At a charge of −1 it or the atoms near it can rearrange, but the best such structure that was found misses being stable by 0.26 eV where it comes nearest: it has 4 Se at 2.70 to 2.82 Å and 1 Zn at 2.81 Å, where Mg had 4 Se at 2.55 Å, and lies 0.4 Å off the site, and one Zn atom has moved 1.5 Å towards the defect's site.", "With the Fermi level at the valence-band top, the formation energy is 7.88 eV at a charge of −2 and 11.26 eV at −3. By these runs those charges are never stable, and in a larger cell the defect may not keep them.", "HSE06 often makes so wide a gap too narrow, by a few tenths of an eV or, in the widest, by over 2 eV, so levels may lie further from one edge or both than is given, and one just inside the true gap may be missed. The edges' error also passes into the formation energies of charged states, and of those with a shallow or localised carrier.", "The formation energies count from the elements at 0 K, and not from a real growth, since a compound that limits that is held out so that predictions can be checked on it. So they don't tell how readily the defect forms, and may be below zero."], "on HSE06": ["Our DFT code then relaxed the perfect cell and six of the defect's structures in HSE06, on the same lattice but without dispersion forces. The perfect cell's atoms moved by up to 0.01 Å, which gained 0.00 eV, and the defect's structures were given the same moves beforehand. The valence-band top and the gap of 2.94 eV are HSE06's by our DFT code for the crystal's own cell, whose atoms were relaxed likewise, but on a k-mesh and with its symmetry kept. That hardly changed the gap.", "At each structure's end our DFT code searched for a lower electronic state, with the net spin free. The atoms were held in that search, so it can miss a state that is lower only once they have moved. For the states that count it found none more than 0.03 eV lower.", "With r²SCAN+rVV10, VASP also relaxed the states that are stable or nearly so in a larger supercell, of 96 atoms whose images lie 14.2 Å apart, and corrected them likewise. That changed their energies by +0.01 eV at +1 and +0.12 eV at −1. HSE06 wasn't run in that cell, and its energies at those charges are given the same changes. Any other charge takes the change of the nearest one that was repeated.", "As the Fermi level rises through the gap, the defect's charge goes from +1 to 0. (+1/0) is shallow: no deeper state of its electron was found, and a hydrogen-like model with a calculated band mass of 0.18 free-electron masses binds it by roughly 0.038 eV. No negative state was found to be stable in the gap (though the crossing (+1/−1) lies only 0.22 eV inside the conduction band).", "Counting from the valence-band top, the study from r²SCAN+rVV10's energies, in the same gap, has (+1/0) shallow, about 0.038 eV from the conduction-band bottom by a hydrogen-like model.", "At a charge of +1, it has 4 Se at 2.67 Å, where Mg had 4 Se at 2.55 Å.", "At a charge of −1 it can rearrange, but the best such structure that was found misses being stable by 0.47 eV where it comes nearest: it has 4 Se at 2.68 to 2.79 Å and 1 Zn at 2.85 Å, where Mg had 4 Se at 2.55 Å, and lies 0.3 Å off the site, and one Zn atom has moved 1.4 Å towards the defect's site.", "The defect's own relaxation in HSE06 gained 0.00 eV at +1, 0.02 eV at 0, 0.01 eV at −1, 0.02 eV at −2 and 0.01 eV at −3.", "A shallow level's depth isn't the hybrid's own, since the model takes the mass and permittivity that the study in r²SCAN used. HSE06 often makes so wide a gap too narrow, by a few tenths of an eV or, in the widest, by over 2 eV, so levels may lie further from one edge or both than is given, and one just inside the true gap may be missed."], "on DD-RSH-CAM": ["Our DFT code then relaxed the perfect cell and six of the defect's structures in DD-RSH-CAM, on the same lattice but without dispersion forces. The perfect cell's atoms moved by up to 0.02 Å, which gained 0.04 eV, and the defect's structures were given the same moves beforehand. The valence-band top and the gap of 3.75 eV are DD-RSH-CAM's by our DFT code for the crystal's own cell, whose atoms were relaxed likewise, but on a k-mesh and with its symmetry kept. That widened the gap by 0.01 eV. DD-RSH-CAM's share of exact exchange falls from 100% at short range to 19% at long range, which is the inverse of the crystal's electronic permittivity, and is half way between at 0.4 Å.", "At each structure's end our DFT code searched for a lower electronic state, with the net spin free. The atoms were held in that search, so it can miss a state that is lower only once they have moved. For the states that count it found none more than 0.03 eV lower.", "With r²SCAN+rVV10, VASP also relaxed the states that are stable or nearly so in a larger supercell, of 96 atoms whose images lie 14.2 Å apart, and corrected them likewise. That changed their energies by +0.01 eV at +1 and +0.12 eV at −1. DD-RSH-CAM wasn't run in that cell, and its energies at those charges are given the same changes. Any other charge takes the change of the nearest one that was repeated.", "As the Fermi level rises through the gap, the defect's charge goes from +1 to −1. (+1/−1) lies 3.70 eV above the valence-band top and 0.05 eV below the conduction-band bottom. It takes more than one electron at once, but there the charge 0 lies 0.01 eV higher by a hydrogen-like estimate, so near that a negative U isn't shown.", "Counting from the valence-band top, the study from r²SCAN+rVV10's energies, in HSE06's gap of 2.9 eV, has (+1/0) shallow, about 0.038 eV from the conduction-band bottom by a hydrogen-like model.", "At a charge of +1, it has 4 Se at 2.68 Å, where Mg had 4 Se at 2.54 Å. At a charge of −1, it has 4 Se at 2.69 to 2.81 Å and 1 Zn at 2.88 Å, where Mg had 4 Se at 2.54 Å, and lies 0.4 Å off the site, and one Zn atom has moved 1.3 Å towards the defect's site.", "The defect's own relaxation in DD-RSH-CAM gained 0.00 eV at +1, 0.29 eV at 0, 0.03 eV at −1, 0.22 eV at −2 and 0.06 eV at −3.", "A charge of 0 came out stable in r²SCAN, and here its energy is only an estimate, so the level that skips it may be false.", "The level (+1/−1) lies so near the conduction-band bottom that the charge −1 may not be stable.", "This Er has its usual valence at a charge of +1, so at −1 the last electrons may be trapped on the host's atoms beside it."]}, "run_times": ["HSE06 single point, with a search for lower states, in our DFT code (48 atoms): 231 s on 8 vCPUs (AMD EPYC).", "HSE06 relaxation, with a search for lower states, in our DFT code, 7 runs (48 atoms): 162 to 1,003 s each on 8 vCPUs (AMD EPYC, Intel Xeon).", "HSE06 band edges of the host in our DFT code, 2 runs (4 atoms): 8 s each on 16 vCPUs (AMD EPYC).", "HSE06 relaxation of the host's own cell in our DFT code (4 atoms): 27 s on 8 vCPUs (Intel Xeon).", "DD-RSH-CAM single point, with a search for lower states, in our DFT code (48 atoms): 574 s on 8 vCPUs (AMD EPYC).", "DD-RSH-CAM relaxation, with a search for lower states, in our DFT code, 8 runs (48 atoms): 266 to 2,099 s each on 8 vCPUs (AMD EPYC, Intel Xeon).", "DD-RSH-CAM band edges of the host in our DFT code, 2 runs (4 atoms): 11 s each on 16 vCPUs (AMD EPYC).", "DD-RSH-CAM relaxation of the host's own cell in our DFT code (4 atoms): 16 s on 8 vCPUs (Intel Xeon).", "HSE06 single point of a reference in our DFT code, 2 runs (2 atoms): 21 to 46 s each on 8 vCPUs (AMD EPYC, Intel Xeon).", "r²SCAN+rVV10 single point, with a search for lower states, in our DFT code, 2 runs (48 atoms): 35 to 41 s each on 8 vCPUs (AMD EPYC).", "r²SCAN+rVV10 single point of a reference in our DFT code, 2 runs (2 atoms): 4 to 5 s each on 8 vCPUs (AMD EPYC)."]}